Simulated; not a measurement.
{"formula": "Ti12In3Ga", "space_group": "P4/mmm", "property": "plasma frequency and Fermi velocity", "method": {"name": "r²SCAN", "program": "The DFT code and BoltzTraP2 26.3.1", "known_error": "In our tests on 28 metals, its plasma frequencies missed the measured ones by 13% in the median and were mostly too high, most of all in the magnets Fe and FeSn, at 1.7 and 2.6 times the measured."}, "notes": ["BoltzTraP2 interpolated the bands from 198 irreducible k-points. The sums over the Fermi surface are at 300 K, without spin–orbit coupling. The plasma frequency is Drude's, unscreened. All electrons are taken to have one mean free path λ, which isn't calculated. Correlations that make electrons heavier are left out.", "These are the figures of the magnetic order that is given, and can change much with that order.", "The remaining notes are on the crystal's structure and ground state.", "r²SCAN can give a metal moments that are too large, or that the real one lacks, and can choose the wrong order."], "structure": {"cell": {"a": 4.18, "c": 16.681}, "sites": [["Ti", "1a", 0, 0, 0], ["Ti", "1b", 0, 0, 0.5], ["Ti", "2g", 0, 0, 0.2568], ["Ti", "4i", 0, 0.5, 0.1279], ["Ti", "4i", 0, 0.5, 0.3829], ["In", "1c", 0.5, 0.5, 0], ["In", "2h", 0.5, 0.5, 0.2551], ["Ga", "1d", 0.5, 0.5, 0.5]], "relaxed_in": "r²SCAN", "starting_structure": "a calculated one from the Alexandria database"}, "values": {"plasma_frequency_eV": 2.8, "rms_fermi_velocity_1e5_m_per_s": 3.04, "resistivity_times_mean_free_path_1e-16_ohm_m2": 20.4, "lowest_plasma_frequency_eV": 2.48, "highest_plasma_frequency_eV": 2.95, "resistivity_times_mean_free_path_along_best_axis_1e-16_ohm_m2": 18.1, "resistivity_times_mean_free_path_along_worst_axis_1e-16_ohm_m2": 27.5, "spin_polarisation_of_current_percent": 15}, "ground_state": {"method": "r²SCAN", "program": "dft", "energy_above_hull_meV_per_atom": 12, "magnetic_order": "ferromagnetic"}, "notes_on_the_results": {"notes": ["The plasma frequency is 2.95 eV in the ab plane and 2.48 along c, with a root mean square of 2.80.", "The resistivity times λ is 18.1 × 10⁻¹⁶ Ω m² in the ab plane and 27.5 along c, with a harmonic mean of 20.4.", "The mean plasma frequency is 2.13 eV for the majority spin and 1.82 eV for the minority spin, which add in squares. In these sums the two spins have 0.36 and 0.24 states per eV and atom, with root-mean-square velocities of 2.98 and 3.13 × 10⁵ m/s. With one relaxation time, the current's spin polarisation is 15%, in favour of the majority spin."]}, "run_times": {"this_property": ["r²SCAN single point with band energies, 5 runs (16 atoms, 726 k-points, spin-polarised): from 41 s (bands at 40 k-points) to 84 s (bands at 320 k-points) on 16 vCPUs (AMD EPYC), summing to 5.2 min.", "BoltzTraP2, band interpolation and Boltzmann transport, 3 runs (16 atoms, 25 bands): from 6 s (40 irreducible k-points) to 7 s (198 irreducible k-points) on 4 vCPUs, summing to 19 s.", "Together these used 85 vCPU-minutes."]}}